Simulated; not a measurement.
{"material": "amorphous SiO₂/largely crystalline HfO₂ with an oxide layer of 50% Ce and 50% Y", "family": "dipole layers between amorphous silica and largely crystalline hafnia", "design": {"dopant": "Y", "codopant": "Ce", "share": 50}, "added_cations_1e14_per_cm2": {"Ce": 3.63, "Y": 3.63}, "method": "Learned potentials made this structure. NEP89 quenched the two films, and PET-MAD relaxed them, and then, with every mass set to 25 u, melted the middle of the stack at 5000 K, held it at 3200 K for 4.5 ps, cooled it to 1400 K in 9 ps and then to 100 K, and relaxed it. r²SCAN at 500 eV (PAW, Γ point, dipole correction) then relaxed it for up to 12 steps, towards 0.12 eV/Å. Atoms tagged 0 stayed where the potentials put them, and those tagged 2 moved as one body. The undoped stacks' and crystalline oxides' values were calculated beforehand in the DFT code, with the same PAW files. A threshold shift is the vacuum step of a blank, which is the same stack with a layer of HfO₂, less this stack's.", "check_against_measurements": "This method missed its check: for six elements, differences between mean shifts were 0.32 V off, where 0.25 was allowed and predicting no change gives 0.44. That supports a large change's direction, and not its size. The other quantities are unchecked. No measured shift was compared for Ce. Measured with Y alone, in other stacks: −0.14 V for 0.1 nm of its oxide, and −0.22 V for 0.7 nm (Zheng et al., IEEE Transactions on Electron Devices, 2022).", "limits": "There is no silicon channel, gate metal or fixed charge, and the layer was put at the interface by hand. The potentials have no explicit long-range electrostatics. PET-MAD's energies favour large dipoles more than r²SCAN's do, so it probably exaggerates differences between layers. The slab's free faces can set its gap. The melt's height is fixed by an assumed volume for each oxide, which the added thickness mostly repeats.", "note": "This is one small glass. Its step scatters from glass to glass by 0.6 to 1.2 V, depending on the layer, so only the mean of many is a prediction. A state's shares are as the DFT code divides it among the atoms, and another division would give other shares.", "zero_of_the_shifts": "The blank only adds HfO₂ to HfO₂, which should shift nothing, yet its vacuum step lies 0.26 ± 0.05 V from that of the stack with no layer, for an unknown cause. So the zero of these shifts is unsure by about that much, and those from the blank were mostly more negative than the measured ones.", "threshold_shift_of_all_cells_V": {"mean": -0.413, "standard_error": 0.062, "cells": 125, "mean_from_the_stack_with_no_layer": -0.145}, "r2SCAN": {"vacuum_step_hafnia_less_silica_eV": -1.519, "slab_gap_eV": 1.029, "highest_filled_state_shares": {"O": 0.94, "Si": 0.04, "Hf": 0.0, "Y": 0.0, "Ce": 0.01}, "lowest_empty_state_shares": {"O": 0.04, "Si": 0.0, "Hf": 0.0, "Y": 0.0, "Ce": 0.96}, "threshold_shift_V": -0.336, "largest_force_left_eV_per_angstrom": 0.226, "dopants": {"Ce": {"effective_coordination_number": 5.37, "oxygen_bond_angstrom": 2.279, "share_of_its_oxygens_on_Si": 0.3, "share_of_its_oxygens_on_Hf": 0.74}, "Y": {"effective_coordination_number": 5.73, "oxygen_bond_angstrom": 2.275, "share_of_its_oxygens_on_Si": 0.52, "share_of_its_oxygens_on_Hf": 0.57}}, "Si_O_Si_bridges": 39, "oxygens_on_one_Si": 18, "O_O_bonds": 0}, "structure_from_the_learned_potentials": {"cell_angstrom": [10.5, 10.5, 29.0], "elements": "O O O O O O O O O O Si O O Si O Si O Si Si Si O O Si O Si Si O O O O O O O O O Si Si Si Si O O O O Si Si Si Si O O O O O O Si O Si Si Si O Si Si O O O Si O O O O O O O Hf O O Hf O O O Hf Hf O Hf O Hf Hf Hf Hf O Hf O O Hf O O O Hf Hf Hf O O O O O O O O O O O O Hf Hf O Hf Hf O O O Hf O O Hf O O O O O Hf O O O O O O Hf O O Hf O O O O Hf O O O Y Ce Y O O O Y Ce O O Ce O Ce Y O O O O O", "tags": "0000001010011001100101110011100000010111111100110101001010111010101111111112112222111122112121221122222111122212112212111111212121221221221122221111111111111111111111", "positions_angstrom": [[5.554, 1.892, 6.062], [6.562, 4.452, 5.554], [10.26, 9.547, 7.499], [0.335, 1.472, 8.618], [4.855, 10.169, 7.426], [3.696, 0.195, 5.086], [9.751, 4.647, 11.905], [0.95, 10.071, 5.172], [1.293, 4.521, 19.972], [6.982, 8.707, 7.527], [5.445, 3.518, 6.356], [0.709, 6.494, 12.787], [4.289, 1.09, 11.459], [2.313, 3.588, 5.99], [0.058, 5.784, 7.765], [4.237, 6.376, 9.436], [4.114, 10.032, 15.398], [0.138, 5.9, 6.15], [1.889, 1.726, 8.222], [1.311, 10.076, 11.531], [4.656, 7.613, 8.332], [0.901, 4.062, 9.861], [1.564, 6.402, 14.179], [7.884, 3.986, 9.719], [2.177, 0.62, 5.546], [10.296, 10.442, 8.828], [6.802, 1.333, 10.893], [8.502, 7.286, 13.959], [8.732, 0.702, 14.138], [8.821, 9.131, 5.469], [3.919, 3.954, 5.898], [5.776, 3.847, 7.946], [0.394, 7.495, 5.801], [2.238, 0.575, 7.154], [6.264, 9.827, 5.286], [7.488, 10.409, 10.334], [7.304, 8.705, 5.914], [5.703, 1.363, 12.147], [1.068, 5.5, 9.121], [1.634, 1.237, 11.413], [8.706, 0.1, 9.278], [5.712, 5.604, 9.552], [2.718, 5.879, 8.9], [3.064, 1.953, 10.949], [7.601, 5.665, 5.996], [6.919, 4.729, 8.75], [9.216, 0.396, 12.65], [5.801, 0.358, 13.384], [7.612, 5.646, 7.618], [4.013, 6.488, 11.079], [9.173, 5.46, 5.55], [8.182, 9.96, 11.741], [2.057, 3.175, 7.537], [10.387, 9.056, 5.957], [0.692, 9.769, 10.025], [5.102, 0.3, 5.942], [7.512, 6.923, 12.738], [5.566, 8.991, 8.292], [3.23, 2.325, 14.849], [9.26, 7.23, 15.385], [10.115, 6.234, 11.602], [7.103, 7.134, 5.459], [6.052, 7.652, 12.854], [1.957, 2.213, 5.123], [1.879, 3.27, 14.895], [1.336, 4.87, 5.64], [6.203, 9.551, 9.745], [8.663, 6.998, 11.539], [6.96, 5.365, 12.672], [0.387, 6.532, 10.212], [3.019, 1.723, 9.36], [6.598, 6.744, 18.214], [3.026, 5.771, 19.753], [2.844, 3.395, 11.612], [8.295, 6.952, 20.28], [1.292, 7.276, 22.382], [2.623, 9.372, 12.046], [2.883, 1.714, 18.293], [8.291, 5.911, 23.858], [10.042, 4.612, 23.487], [4.794, 2.027, 22.385], [4.794, 5.908, 23.854], [10.064, 5.663, 19.77], [6.597, 9.673, 18.058], [8.427, 3.045, 18.35], [0.665, 3.157, 11.72], [6.54, 9.86, 23.484], [6.544, 4.615, 23.485], [7.885, 2.065, 16.605], [6.55, 0.181, 19.838], [6.54, 8.388, 22.092], [2.112, 4.902, 14.64], [1.291, 2.026, 22.386], [4.89, 1.747, 20.096], [1.29, 8.716, 23.907], [8.29, 0.658, 23.861], [6.509, 5.62, 16.41], [10.062, 0.39, 19.792], [10.04, 9.862, 23.485], [3.043, 3.137, 22.1], [10.042, 3.138, 22.099], [8.289, 8.717, 23.904], [4.795, 3.468, 23.911], [9.943, 9.721, 18.152], [4.801, 4.474, 20.039], [4.784, 6.978, 20.194], [8.422, 6.031, 16.13], [4.788, 0.658, 23.857], [10.042, 8.387, 22.095], [3.042, 8.389, 22.095], [8.246, 4.467, 19.886], [8.291, 7.276, 22.38], [6.527, 5.566, 19.855], [0.107, 10.048, 12.619], [4.791, 7.276, 22.38], [3.043, 4.612, 23.487], [1.316, 9.766, 19.855], [1.292, 5.907, 23.855], [9.471, 1.877, 11.862], [2.936, 0.799, 16.315], [9.036, 8.632, 16.134], [1.335, 7.006, 20.249], [1.243, 3.116, 18.484], [10.031, 4.251, 18.167], [8.293, 3.469, 23.911], [10.15, 6.986, 18.252], [10.039, 5.859, 21.899], [6.429, 4.117, 17.991], [8.292, 2.025, 22.386], [2.998, 7.038, 18.101], [1.291, 3.465, 23.914], [3.034, 0.61, 21.9], [8.058, 1.77, 19.934], [3.042, 5.861, 21.9], [10.037, 0.609, 21.901], [3.05, 0.304, 19.79], [4.791, 8.716, 23.908], [6.539, 0.61, 21.9], [4.601, 3.081, 18.561], [3.043, 4.271, 18.2], [1.289, 0.657, 23.859], [6.543, 5.86, 21.897], [6.544, 3.138, 22.097], [3.04, 9.863, 23.485], [10.083, 1.727, 18.223], [1.301, 2.828, 16.355], [1.217, 10.354, 16.148], [4.267, 9.031, 13.5], [4.645, 5.513, 12.849], [8.322, 8.245, 18.434], [4.759, 9.697, 19.938], [1.231, 1.813, 20.245], [8.3, 9.745, 20.131], [7.834, 3.499, 11.718], [4.847, 8.298, 17.901], [5.33, 7.121, 16.031], [3.124, 9.744, 17.933], [1.231, 8.412, 17.972], [5.028, 1.823, 16.962], [6.057, 2.081, 15.2], [9.614, 0.398, 16.167], [5.794, 4.236, 15.135], [3.017, 7.109, 13.937], [0.427, 6.952, 15.274], [5.918, 2.862, 12.737], [0.862, 2.934, 13.678]]}, "structure_after_r2SCAN": {"cell_angstrom": [10.5, 10.5, 29.0], "elements": "O O O O O O O O O O Si O O Si O Si O Si Si Si O O Si O Si Si O O O O O O O O O Si Si Si Si O O O O Si Si Si Si O O O O O O Si O Si Si Si O Si Si O O O Si O O O O O O O Hf O O Hf O O O Hf Hf O Hf O Hf Hf Hf Hf O Hf O O Hf O O O Hf Hf Hf O O O O O O O O O O O O Hf Hf O Hf Hf O O O Hf O O Hf O O O O O Hf O O O O O O Hf O O Hf O O O O Hf O O O Y Ce Y O O O Y Ce O O Ce O Ce Y O O O O O", "tags": "0000001010011001100101110011100000010111111100110101001010111010101111111112112222111122112121221122222111122212112212111111212121221221221122221111111111111111111111", "positions_angstrom": [[5.554, 1.892, 6.062], [6.562, 4.452, 5.554], [10.26, 9.547, 7.499], [0.335, 1.472, 8.618], [4.855, 10.169, 7.426], [3.696, 0.195, 5.086], [9.786, 4.732, 11.755], [0.95, 10.071, 5.172], [0.805, 5.131, 19.586], [6.982, 8.707, 7.527], [5.445, 3.518, 6.356], [0.49, 6.79, 12.66], [4.318, 1.128, 11.414], [2.313, 3.588, 5.99], [0.058, 5.784, 7.765], [4.222, 6.374, 9.356], [3.794, 10.346, 15.401], [0.138, 5.9, 6.15], [1.889, 1.726, 8.222], [1.31, 10.137, 11.547], [4.656, 7.613, 8.332], [0.93, 4.098, 9.714], [1.317, 6.705, 14.05], [7.856, 3.978, 9.74], [2.177, 0.62, 5.546], [10.296, 10.442, 8.828], [6.823, 1.352, 10.914], [8.415, 7.655, 13.587], [8.585, 1.136, 13.79], [8.821, 9.131, 5.469], [3.919, 3.954, 5.898], [5.776, 3.847, 7.946], [0.394, 7.495, 5.801], [2.238, 0.575, 7.154], [6.264, 9.827, 5.286], [7.483, 10.433, 10.276], [7.304, 8.705, 5.914], [5.706, 1.412, 12.138], [1.115, 5.546, 9.032], [1.673, 1.276, 11.382], [8.686, 0.127, 9.214], [5.681, 5.59, 9.578], [2.748, 5.864, 8.762], [3.094, 1.986, 10.909], [7.601, 5.665, 5.996], [6.919, 4.729, 8.75], [9.207, 0.531, 12.448], [5.691, 0.515, 13.465], [7.612, 5.646, 7.618], [3.869, 6.585, 10.958], [9.173, 5.46, 5.55], [8.207, 9.966, 11.658], [2.057, 3.175, 7.537], [10.387, 9.056, 5.957], [0.669, 9.789, 10.054], [5.102, 0.3, 5.942], [7.465, 7.022, 12.444], [5.566, 8.991, 8.292], [3.032, 2.769, 14.789], [9.011, 7.681, 15.086], [10.062, 6.326, 11.417], [7.103, 7.134, 5.459], [5.938, 7.643, 12.536], [1.957, 2.213, 5.123], [1.573, 3.578, 14.699], [1.336, 4.87, 5.64], [6.189, 9.578, 9.729], [8.576, 7.009, 11.215], [7.0, 5.439, 12.571], [0.482, 6.591, 10.121], [3.043, 1.718, 9.329], [6.066, 7.337, 17.747], [2.55, 6.363, 19.342], [2.864, 3.453, 11.509], [7.752, 7.566, 19.86], [0.778, 7.93, 21.976], [2.609, 9.452, 12.107], [2.442, 2.268, 17.948], [7.778, 6.564, 23.452], [9.528, 5.265, 23.08], [4.28, 2.681, 21.979], [4.28, 6.561, 23.448], [9.55, 6.219, 19.376], [6.132, 10.263, 17.65], [7.927, 3.654, 17.929], [0.656, 3.196, 11.472], [6.026, 10.514, 23.078], [6.031, 5.268, 23.079], [7.458, 2.682, 16.113], [6.057, 0.814, 19.434], [6.026, 9.041, 21.686], [1.642, 5.19, 14.593], [0.777, 2.679, 21.98], [4.353, 2.376, 19.773], [0.777, 9.37, 23.501], [7.776, 1.312, 23.455], [6.1, 6.245, 15.981], [9.556, 0.963, 19.413], [9.526, 10.515, 23.079], [2.529, 3.791, 21.694], [9.528, 3.791, 21.692], [7.775, 9.371, 23.498], [4.281, 4.121, 23.505], [9.467, 10.273, 17.797], [4.32, 5.09, 19.638], [4.301, 7.598, 19.79], [8.028, 6.527, 15.776], [4.274, 1.312, 23.45], [9.528, 9.041, 21.689], [2.528, 9.042, 21.688], [7.734, 5.083, 19.434], [7.777, 7.929, 21.973], [6.023, 6.224, 19.457], [0.087, 10.193, 12.623], [4.277, 7.93, 21.974], [2.529, 5.265, 23.081], [0.798, 10.373, 19.536], [0.779, 6.56, 23.449], [9.529, 1.897, 11.515], [2.484, 1.167, 16.116], [8.722, 9.11, 15.757], [0.861, 7.638, 19.794], [0.763, 3.659, 18.144], [9.573, 4.795, 17.771], [7.779, 4.122, 23.505], [9.613, 7.511, 17.866], [9.525, 6.512, 21.493], [5.926, 4.683, 17.521], [7.778, 2.678, 21.98], [2.588, 7.599, 17.676], [0.777, 4.119, 23.508], [2.52, 1.263, 21.494], [7.505, 2.408, 19.493], [2.528, 6.514, 21.494], [9.524, 1.263, 21.495], [2.564, 0.888, 19.464], [4.278, 9.369, 23.502], [6.025, 1.263, 21.494], [4.129, 3.671, 18.214], [2.541, 4.812, 17.811], [0.775, 1.311, 23.453], [6.03, 6.513, 21.491], [6.031, 3.792, 21.691], [2.526, 10.516, 23.079], [9.55, 2.291, 17.847], [0.85, 3.03, 16.055], [0.839, 10.683, 15.825], [4.214, 9.091, 13.635], [4.657, 5.648, 12.651], [7.827, 8.841, 18.015], [4.298, 10.313, 19.542], [0.723, 2.428, 19.844], [7.785, 10.359, 19.742], [7.89, 3.518, 11.74], [4.372, 8.965, 17.457], [5.08, 7.79, 15.396], [2.591, 10.272, 17.694], [0.744, 8.908, 17.698], [4.767, 2.18, 16.89], [5.597, 2.477, 15.045], [9.324, 0.946, 15.833], [5.266, 4.869, 14.681], [2.835, 7.242, 13.828], [0.176, 7.377, 15.103], [5.87, 2.959, 12.664], [0.734, 3.066, 13.441]]}, "run_times": ["melt and quench of 2 cells with the learned potential PET-MAD, 64 runs (166 atoms): 2,122 to 6,489 s each on 4 vCPUs (AMD EPYC, Intel Xeon).", "r²SCAN relaxation, 128 runs (166 atoms): 437 to 18,633 s each on 16 vCPUs (AMD EPYC, Intel Xeon).", "HSE06 single point, 4 runs (166 atoms): 492 to 839 s each on 16 vCPUs (AMD EPYC)."]}